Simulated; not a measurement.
{"formula": "Ba3SrAu2", "space_group": "C2/m", "property": "orbital make-up of the electronic states", "method": {"name": "r²SCAN+rVV10, with Löwdin's projections of the states", "program": "our DFT code", "known_error": "In our tests on 61 crystals, our DFT code and VASP agreed within 0.05 eV on a centre and 1 point on a share nine times in ten, but another choice of orbitals often changes a share by 10 to 60% of itself, and typically moves a centre by 0.1 eV, or by 0.3 for an early metal's d and 0.7 for a metal's p."}, "notes": ["Our DFT code projects the states on free atoms' orbitals, made orthogonal by Löwdin's method, and our own script averages over energy, so counts and shares are approximate.", "The values leave out spin–orbit coupling."], "caution": "Some of these results are doubtful; see the notes after them.", "structure": {"cell": {"a": 20.11, "b": 4.652, "c": 14.93, "beta": 127.53}, "sites": [["Ba", "4i", 0.0591, 0, 0.1892], ["Ba", "4i", 0.1863, 0, 0.559], ["Ba", "4i", 0.3089, 0, 0.9402], ["Sr", "4i", 0.442, 0, 0.3088], ["Au", "4i", 0.123, 0, 0.8684], ["Au", "4i", 0.3758, 0, 0.6257]], "relaxed_in": "r²SCAN+rVV10", "starting_structure": "a calculated one from the Alexandria database"}, "values": {"filled_shells": null, "shares_at_the_fermi_level_percent": null}, "ground_state": {"method": "r²SCAN+rVV10", "program": "our DFT code", "energy_above_hull_meV_per_atom": 30, "magnetic_order": "ferromagnetic", "kind_of_order_is_decided_in_this_method": false}, "notes_on_the_results": {"notes": ["A run for this analysis departs from the ground state's: a moment differs by 0.27 μB. So one of the two isn't converged, or they are in different states. For that reason its figures, which follow, don't count as the crystal's values. Filled states per atom, of the shells that this analysis covers, with their centre, and in brackets their mean energies around the 10% and the 90% mark: Ba 5p, 6.0 electrons at −14.52 eV (−14.68 to −14.41); Au 5d, 9.8 electrons at −4.96 eV (−5.08 to −4.83). Energies are from the Fermi level, and states are counted down to −12 eV, or −17 for Ba 5p. A shell may have gaps between its marks, and a little weight in a distant band can pull either one far out.", "A run for this analysis departs from the ground state's: a moment differs by 0.27 μB. So one of the two isn't converged, or they are in different states. For that reason its figures, which follow, don't count as the crystal's values. States at the Fermi level, per eV and per atom of each element: Ba 5d 0.950, Sr 4d 0.645 and Au 5d 0.020. So the states there are 55% Ba 5d, 12% Sr 4d, 1% Au 5d and 32% in other orbitals. The d shells of Ba and Sr are wide enough to take in part of their neighbours' states, so their shares can be too high. All the states, of both spins, per eV and atom: 0.869 at the Fermi level. Below it they average 0.806 over 0.3 eV and 0.608 over 1.5 eV, and above it 1.016 and 1.437. Within 1.5 eV of the Fermi level, and averaged over about 0.1 eV, that density is highest (2.07) at +1.25 eV, and stays above half of that from +0.33 to +1.43 eV. It is lowest (0.30) at the lower end of that range.", "The remaining notes are on the crystal's structure and ground state.", "The magnetic order is undecided, since no order with opposed spins was tried. DFT often gives a metal weak moments that the real one lacks, so this one's may not be real."]}, "run_times": {"this_property": ["Our DFT code, r²SCAN+rVV10 single point with density of states, 2 runs (12 atoms, 8×8×8 k-mesh, 15×15×15 k-mesh for the density of states, spin-polarised): 25 to 26 min each on 16 vCPUs (AMD EPYC).", "Our DFT code, r²SCAN+rVV10 single point with density of states, 2 runs (12 atoms, 12×12×12 k-mesh, 15×15×15 k-mesh for the density of states, spin-polarised): 30 to 34 min each on 32 vCPUs (AMD EPYC).", "Together these used 47 vCPU-hours.", "Of these, the runs added for the analysis of the shells (methods run: r²SCAN+rVV10) used 23 vCPU-hours.", "Of these, the runs added for the analysis of the Fermi level (methods run: r²SCAN+rVV10) used 24 vCPU-hours.", "A calculation may also rest on runs that weren't added for it."]}}